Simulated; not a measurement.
{"series": "β-Hydride elimination from OiPr in MMe3(OiPr), in the gas", "what_changes": "the central atom, M", "about": "These values are gathered from the members' own records, and the series may have further members that aren't given here. A pair of members is compared in the methods that have both. The methods disagree on it if two put it in opposite orders, each by more than any stated margin, and it's otherwise too close to tell if one is within that margin. Signs are counted likewise. A percentage is null where the mean size is within the margin. Agreement between methods doesn't show that they're right.", "quantities": [{"quantity": "the reaction's enthalpy at 298 K, in kJ/mol", "methods_and_checks": ["Single points, in Gaussian bases, on PBE0-D3(BJ) structures, with shared vibrational and spin–orbit terms. CCSD(T) is in a triple-zeta basis, with MP2's correction to quadruple zeta. A member may never have been made. The check that follows covers only the members that are marked as within it. On 16 measured enthalpies of reductive elimination (of H2, CH4, SiH4 or a halogen, mostly from groups 13 and 14), ωB97M-V is off by a mean of 11 kJ/mol (3.7%), and passes the marks that were set beforehand."], "members": [{"member": "SiMe3(OiPr)", "ωB97M-V": 155.0, "PBE0-D3(BJ)": 153.4, "r²SCAN-D4": 152.2, "ωB97M(2)": 153.6, "CCSD(T)": 157.5}, {"member": "GeMe3(OiPr)", "ωB97M-V": 89.9, "PBE0-D3(BJ)": 90.7, "r²SCAN-D4": 88.5, "ωB97M(2)": 92.1, "CCSD(T)": 94.2}, {"member": "SnMe3(OiPr)", "ωB97M-V": 80.1, "PBE0-D3(BJ)": 81.4, "r²SCAN-D4": 81.6, "ωB97M(2)": 83.0, "CCSD(T)": 85.7}], "agreement": {"margin": 4.0, "all methods": {"on_each_member's_sign": {"agree": 3, "disagree": 0}, "on_each_pair's_order": {"agree": 3, "disagree": 0}}, "PBE0-D3(BJ) against ωB97M-V": {"on_each_member's_sign": {"agree": 3, "disagree": 0}, "on_each_pair's_order": {"agree": 3, "disagree": 0}, "mean_difference": 0.167, "mean_absolute_difference_as_percent_of_the_mean_size": 1.1, "mean_absolute_difference_in_changes_between_members_as_percent_of_their_mean_size": 3.9}, "r²SCAN-D4 against ωB97M-V": {"on_each_member's_sign": {"agree": 3, "disagree": 0}, "on_each_pair's_order": {"agree": 3, "disagree": 0}, "mean_difference": -0.9, "mean_absolute_difference_as_percent_of_the_mean_size": 1.8, "mean_absolute_difference_in_changes_between_members_as_percent_of_their_mean_size": 5.7}, "ωB97M(2) against ωB97M-V": {"on_each_member's_sign": {"agree": 3, "disagree": 0}, "on_each_pair's_order": {"agree": 3, "disagree": 0}, "mean_difference": 1.23, "mean_absolute_difference_as_percent_of_the_mean_size": 2.0, "mean_absolute_difference_in_changes_between_members_as_percent_of_their_mean_size": 5.7}, "CCSD(T) against ωB97M-V": {"on_each_member's_sign": {"agree": 3, "disagree": 0}, "on_each_pair's_order": {"agree": 3, "disagree": 0}, "mean_difference": 4.13, "mean_absolute_difference_as_percent_of_the_mean_size": 3.8, "mean_absolute_difference_in_changes_between_members_as_percent_of_their_mean_size": 4.1}}}, {"quantity": "the saddle point's enthalpy over the separate reactants at 298 K, in kJ/mol", "methods_and_checks": ["Single points, in Gaussian bases, on PBE0-D3(BJ) structures, with shared vibrational and spin–orbit terms. CCSD(T) is in a triple-zeta basis, with MP2's correction to quadruple zeta. A member may never have been made. The check that follows covers only the members that are marked as within it. A check on 9 measured activation energies (of β-hydride elimination from alkyls of B, Al and Ga, and of the decay of SiH4, Si2H6 and GeH4) missed its marks, as only 5 gave a saddle in PBE0. With ωB97M-V added for such saddles, 9 of the same cases give one, and ωB97M-V is off by a mean of 10 kJ/mol (6.3%), and most on Si2H6, whose saddle lies under its products. Its changes between like molecules are 83% off, and too few are clear for a verdict."], "members": [{"member": "SiMe3(OiPr)", "ωB97M-V": 290.0, "PBE0-D3(BJ)": 279.0, "r²SCAN-D4": 274.3, "ωB97M(2)": 293.2, "CCSD(T)": 296.8}, {"member": "GeMe3(OiPr)", "ωB97M-V": 247.8, "PBE0-D3(BJ)": 237.8, "r²SCAN-D4": 231.5, "ωB97M(2)": 252.3, "CCSD(T)": 254.1}, {"member": "SnMe3(OiPr)", "ωB97M-V": 195.8, "PBE0-D3(BJ)": 186.1, "r²SCAN-D4": 177.4, "ωB97M(2)": 199.2, "CCSD(T)": 199.6}], "agreement": {"margin": 4.0, "all methods": {"on_each_member's_sign": {"agree": 3, "disagree": 0}, "on_each_pair's_order": {"agree": 3, "disagree": 0}}, "PBE0-D3(BJ) against ωB97M-V": {"on_each_member's_sign": {"agree": 3, "disagree": 0}, "on_each_pair's_order": {"agree": 3, "disagree": 0}, "mean_difference": -10.2, "mean_absolute_difference_as_percent_of_the_mean_size": 4.2, "mean_absolute_difference_in_changes_between_members_as_percent_of_their_mean_size": 1.4}, "r²SCAN-D4 against ωB97M-V": {"on_each_member's_sign": {"agree": 3, "disagree": 0}, "on_each_pair's_order": {"agree": 3, "disagree": 0}, "mean_difference": -16.8, "mean_absolute_difference_as_percent_of_the_mean_size": 6.9, "mean_absolute_difference_in_changes_between_members_as_percent_of_their_mean_size": 2.9}, "ωB97M(2) against ωB97M-V": {"on_each_member's_sign": {"agree": 3, "disagree": 0}, "on_each_pair's_order": {"agree": 3, "disagree": 0}, "mean_difference": 3.7, "mean_absolute_difference_as_percent_of_the_mean_size": 1.5, "mean_absolute_difference_in_changes_between_members_as_percent_of_their_mean_size": 1.4}, "CCSD(T) against ωB97M-V": {"on_each_member's_sign": {"agree": 3, "disagree": 0}, "on_each_pair's_order": {"agree": 3, "disagree": 0}, "mean_difference": 5.63, "mean_absolute_difference_as_percent_of_the_mean_size": 2.3, "mean_absolute_difference_in_changes_between_members_as_percent_of_their_mean_size": 3.2}}}]}